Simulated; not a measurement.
{"formula": "V2Te3Se", "space_group": "Pm", "property": "one free layer's structure and bands, and the energy to peel it off the crystal", "method": {"name": "r²SCAN+rVV10", "program": "dft", "known_error": "Layers with moments or a Hubbard U are all but untested against measurement, and in our tests of r²SCAN+rVV10 on others its exfoliation energies lay within the wide scatter of measurements for three crystals and 35% under the one measurement for a fourth, and of gapless layers only graphene has been compared, whose work function it put 0.3 eV too low."}, "notes": ["Energies are for each Å² that the layer has in the crystal.", "The layer is polar, so its work functions are for its lower face and then its upper one, by the heights in its structure.", "The layer's values leave out spin–orbit coupling.", "The free layer keeps the order of spins that it has within the crystal, though the crystal as a whole is antiferromagnetic, and no other was tried.", "r²SCAN can give a metal moments that the real one lacks, so the layer's may be false, and so may the bands that it has with them.", "The shortest contact between the crystal's layers is Te–Se.", "The layer was relaxed with about 14 Å of vacuum between its images, keeping its symmetry, and wasn't tested for distortions or unstable vibrations. Its cell is converged to about 0.3% by its stress, with any steps made between relaxations in fixed cells.", "The space group and the ground state are the bulk crystal's, as are the sizes of the errors in the later notes, though their warnings about the method hold for the layer too.", "The remaining notes are on the crystal's structure and ground state.", "Without a U, r²SCAN+rVV10 can turn an insulating sulfide or selenide with moments into a metal, as r²SCAN did GaV₄S₈ in our tests, though most such metals had no gap in HSE06 either.", "r²SCAN+rVV10 can give a metal moments that are too large, or that the real one lacks, and can choose the wrong order.", "r²SCAN's large moments on V made several metals' volumes over 5% too large in our tests."], "caution": "The crystal's structure or ground state is in some doubt; see the notes after the results.", "structure": {"free_layer": {"layer_group_in_its_standard_setting": "pm11", "cell": {"a": 3.45, "b": 6.443, "gamma": 90.0}, "columns": ["element", "x", "y", "height_Å", "moment_within_its_sphere_μB"], "atoms": [["V", 0.5, 0.6453, 0.103, 1.45], ["V", 0.0, 0.0671, 0.207, 1.48], ["Te", 0.0, 0.7792, -1.742, -0.13], ["Te", 0.5, 0.2839, -1.44, -0.12], ["Te", 0.0, 0.4295, 1.7, -0.11], ["Se", 0.5, 0.9324, 1.742, -0.1]], "relaxed_in": "r²SCAN+rVV10"}, "bulk_crystal": {"cell": {"a": 6.544, "b": 3.534, "c": 6.338, "beta": 90.62}, "sites": [["V", "1a", 0, 0, 0], ["V", "1b", 0.418, 0.5, 0.0116], ["Te", "1a", 0.2914, 0, 0.2983], ["Te", "1a", 0.6362, 0, 0.7754], ["Te", "1b", 0.7817, 0.5, 0.244], ["Se", "1b", 0.1281, 0.5, 0.7612]], "relaxed_in": "r²SCAN+rVV10", "starting_structure": "a calculated one from the Open Quantum Materials Database"}}, "values": {"exfoliation_energy_meV_per_Å2": 23.7, "exfoliation_energy_meV_per_atom": 92, "layer_band_gap_eV": 0.0, "layer_states_at_fermi_level_per_eV_per_atom": 0.34, "layer_work_function_eV": [5.04, 5.37], "layer_step_in_vacuum_level_eV": 0.33, "layer_magnetic_order": "ferromagnetic", "layer_net_moment_μB_per_formula_unit": 2.8, "layer_thickness_between_outermost_nuclei_Å": 3.48, "layer_strain_when_freed_percent": {"least": -2.4, "greatest": -1.6}, "layer_spacing_in_the_crystal_Å": 6.34, "shortest_contact_between_layers_Å": 3.6}, "ground_state": {"method": "r²SCAN+rVV10", "program": "dft", "energy_above_hull_meV_per_atom": 80, "magnetic_order": "antiferromagnetic", "kind_of_order_is_decided_in_this_method": false}, "notes_on_the_results": {"notes": ["The remaining notes are on the crystal's structure and ground state.", "The magnetic order is undecided, since the lowest states are too close to rank with confidence."]}, "run_times": {"this_property": ["r²SCAN+rVV10 single point, 11 runs (spin-polarised): from 17 s (6 atoms, 144 k-points, cell with vacuum) to 2.6 min (12 atoms, 864 k-points) on 16 vCPUs (AMD EPYC), summing to 17 min.", "r²SCAN+rVV10 relaxation in a fixed cell, 5 runs (6 atoms, 144 k-points, spin-polarised, cell with vacuum): from 20 s (4 steps) to 32 s (6 steps) on 16 vCPUs (AMD EPYC), summing to 2.3 min.", "r²SCAN+rVV10 single point with band energies (6 atoms, 144 k-points, bands at 186 k-points, spin-polarised, cell with vacuum): 34 s on 16 vCPUs (AMD EPYC).", "Together these used 5.2 vCPU-hours."]}}